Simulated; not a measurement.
{"formula": "RbPbScF6", "space_group": "Imma", "property": "refractive index and optical absorption", "method": {"name": "r²SCAN with spin–orbit coupling, by independent particles, with the shift that would give HSE06's gap without the coupling, and without excitons, local fields or phonons", "program": "dft", "known_error": "In our tests it missed 15 measured gaps of compounds of Tl, Pb or Bi by 0.4 eV on average, mostly too low, and eight refractive indices were 4% too high."}, "notes": ["Each transition is smeared by 0.1 eV, which limits how well an onset is placed.", "In our tests on five halides of Tl or Pb, HSE06's gap with the coupling was 0.4 to 1.0 eV narrower than the measured one.", "The remaining notes are on the crystal's structure and ground state.", "The gap of a halide in r²SCAN is typically 25 to 35% too narrow, by our tests.", "With spin–orbit coupling a gap in r²SCAN is usually too narrow, so it needn't be nearer the real one than the gap without."], "values": {"refractive_index_at_long_wavelengths": 1.57, "electronic_permittivity": 2.48, "refractive_index_at_589_nm": 1.59, "refractive_index_at_589_nm_by_polarisation": {"along a": 1.57, "along b": 1.62, "along c": 1.6}, "birefringence_at_long_wavelengths": 0.04, "birefringence_at_589_nm": 0.045, "abbe_number": 41, "onset_of_direct_absorption_at_1_per_μm_eV": 5.44, "onset_above_band_gap_eV": 0.28, "onset_of_direct_absorption_at_10_per_μm_eV": 5.71, "direct_absorption_at_589_nm_per_μm": 0, "efficiency_of_an_ideal_solar_cell_0.5_μm_thick_by_direct_absorption_percent": 0.0}, "structure": {"cell": {"a": 7.733, "b": 7.927, "c": 10.601}, "sites": [["Rb", "4e", 0, 0.25, 0.594], ["Pb", "4a", 0, 0, 0], ["Sc", "4c", 0.25, 0.25, 0.25], ["F", "4e", 0, 0.25, 0.1887], ["F", "4e", 0, 0.25, 0.8732], ["F", "16j", 0.2165, 0.0734, 0.3816]], "relaxed_in": "r²SCAN", "starting_structure": "a calculated one from the Alexandria database"}, "ground_state": {"method": "r²SCAN", "program": "dft", "energy_above_hull_meV_per_atom": 52, "magnetic_order": "none"}, "notes_on_the_results": {"notes": ["Every transition is moved up by 0.92 eV, which without the coupling would make the least direct gap 5.51 eV, as in HSE06. The coupling narrows r²SCAN's least direct gap by 0.35 eV, to 4.24 eV, which the shift makes 5.16 eV. It narrows r²SCAN's band gap by 0.35 eV, and the same change turns the 5.51 eV in HSE06 into 5.16 eV.", "Some polarisation reaches 1 per μm at 5.30 eV, and at 5.57 eV all of them do, a spread of 0.27 eV. By axis, it is first reached at 5.57 eV along a, 5.30 eV along b and 5.55 eV along c.", "Up to 12 eV, the mean ε₂, smoothed by 0.1 eV, has peaks of 1.7 at 6.0 eV, 2.8 at 8.0 eV, 2.6 at 9.7 eV and 2.0 at 11.5 eV.", "Without the coupling, by the same functional and shift, absorption would reach 1 per μm at 5.83 eV, which is 0.32 eV above its band gap of 5.51 eV; the spread between polarisations would be 0.77 eV; the index at 589 nm would be 1.58; the Abbe number would be 46.4; a film's efficiency would be 0.0%."]}, "run_times": {"this_property": ["HSE06 single point with band energies (18 atoms, 16 k-points, bands at 3 k-points): 14 s on 16 vCPUs (Intel Xeon).", "r²SCAN+SOC single point with band energies (18 atoms, 3×3×3 k-mesh, with a search for the band edges over many further k-points): 12 s on 16 vCPUs (Intel Xeon).", "r²SCAN+SOC single point with independent-particle optics (18 atoms, 4×4×4 k-mesh, 12×12×12 k-mesh for the optics, 302 bands): 17 min on 16 vCPUs (Intel Xeon).", "r²SCAN single point with independent-particle optics (18 atoms, 4×4×4 k-mesh, 12×12×12 k-mesh for the optics, 151 bands): 74 s on 16 vCPUs (Intel Xeon).", "r²SCAN single point with independent-particle optics (18 atoms, 4×4×4 k-mesh, 151 bands, k·p interpolation between the k-points): 2.1 min on 4 vCPUs (Intel Xeon).", "Together these used 5.2 vCPU-hours."]}}